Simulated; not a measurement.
{"series": "A free film of Hf0.5Zr0.5O2, 6 layers of cations thick, with 4 in each, at its crystal's own lattice, doped with 1 × (1 Zn for Hf and 1 O vacancy) in the cell", "what_changes": "the phase and its face", "about": "These values are gathered from the members' own records, and the series may have further members that aren't given here. A pair of members is compared in the methods that have both. The methods disagree on it if two put it in opposite orders, each by more than any stated margin, and it's otherwise too close to tell if one is within that margin. Signs are counted likewise. A percentage is null where the mean size is within the margin. Agreement between methods doesn't show that they're right.", "quantities": [{"quantity": "the segregation energy from the middle to the top layer, in eV for each atom of the first-named dopant", "methods_and_checks": ["Single points, in VASP unless another code is named, on r²SCAN+rVV10 structures that the learned potential PET-MAD searched, at 0 K with static nuclei. One-shot HSE06 is HSE06's energy and levels on r²SCAN+rVV10's orbitals, without self-consistency. Each member is in the lowest form that was found to keep its phase and its dopants' depth, and their sites in those needn't be alike. r²SCAN+rVV10's segregation energies, against 4 estimated from annealed surfaces (Y in ZrO2 and Al2O3, Ca in MgO and Mg in Al2O3): 143% off on average (our mark is 50%), and 3 are too large in size; 4 of 4 have the right sign. This missed our marks. Their trends across dopants, and the solution energies, are unchecked. A search with twice the effort, from another seed, found a lower form, by over 0.05 eV a cell, in 3 of 35 of the dopants' depths that keep their phase. The largest gain was 1.05 eV a cell, or 70% of their mean solution energy."], "members": [{"member": "monoclinic (P2₁/c), (-111)", "r²SCAN+rVV10": -1.922, "r²SCAN": -1.782, "PBEsol": -1.736, "LDA": -1.929, "one-shot HSE06": -1.74}, {"member": "monoclinic (P2₁/c), (001)", "note": "Its record lists doubts.", "r²SCAN+rVV10": -1.776, "r²SCAN": -1.738, "PBEsol": -1.819, "LDA": -2.015, "one-shot HSE06": -1.84}, {"member": "polar orthorhombic (Pca2₁), (001), with 2 × (OH⁻ added on the polarisation's positive face and H⁺ added on its negative one)", "note": "Its record lists doubts. With the dopants in the middle, the bonds of a face's layer change by 0.50 Å, though the film passes our mark, so the values that count from it include that rearrangement. Its top is the polarisation's negative face.", "r²SCAN+rVV10": -1.026, "r²SCAN": -0.823, "PBEsol": -0.882, "LDA": -1.253, "one-shot HSE06": -0.786}, {"member": "polar orthorhombic (Pca2₁), (100)", "note": "Its record lists doubts. With the dopants in the middle, the bonds of a face's layer change by 0.40 Å, though the film passes our mark, so the values that count from it include that rearrangement.", "r²SCAN+rVV10": -1.676, "r²SCAN": -1.539, "PBEsol": -1.557, "LDA": -1.757, "one-shot HSE06": -1.506}, {"member": "tetragonal (P4₂/nmc), (101)", "note": "Its record lists doubts. With the dopants in the middle, the bonds of a face's layer change by 0.37 Å, though the film passes our mark, so the values that count from it include that rearrangement.", "r²SCAN+rVV10": -1.041, "r²SCAN": -0.993, "PBEsol": -0.965, "LDA": -1.057, "one-shot HSE06": -1.065}], "agreement": {"margin": 0.03, "all methods": {"on_each_member's_sign": {"agree": 5, "disagree": 0}, "on_each_pair's_order": {"agree": 8, "disagree": 2}}, "r²SCAN against r²SCAN+rVV10": {"on_each_member's_sign": {"agree": 5, "disagree": 0}, "on_each_pair's_order": {"agree": 9, "disagree": 0, "too_close_to_tell": 1}, "mean_difference": 0.113, "mean_absolute_difference_as_percent_of_the_mean_size": 7.6, "mean_absolute_difference_in_changes_between_members_as_percent_of_their_mean_size": 16.7}, "PBEsol against r²SCAN+rVV10": {"on_each_member's_sign": {"agree": 5, "disagree": 0}, "on_each_pair's_order": {"agree": 8, "disagree": 1, "too_close_to_tell": 1}, "mean_difference": 0.0964, "mean_absolute_difference_as_percent_of_the_mean_size": 7.6, "mean_absolute_difference_in_changes_between_members_as_percent_of_their_mean_size": 20.8}, "LDA against r²SCAN+rVV10": {"on_each_member's_sign": {"agree": 5, "disagree": 0}, "on_each_pair's_order": {"agree": 8, "disagree": 1, "too_close_to_tell": 1}, "mean_difference": -0.114, "mean_absolute_difference_as_percent_of_the_mean_size": 7.7, "mean_absolute_difference_in_changes_between_members_as_percent_of_their_mean_size": 26.7}, "one-shot HSE06 against r²SCAN+rVV10": {"on_each_member's_sign": {"agree": 5, "disagree": 0}, "on_each_pair's_order": {"agree": 8, "disagree": 1, "too_close_to_tell": 1}, "mean_difference": 0.101, "mean_absolute_difference_as_percent_of_the_mean_size": 9.1, "mean_absolute_difference_in_changes_between_members_as_percent_of_their_mean_size": 32.2}}}, {"quantity": "the segregation energy from the middle to the second layer, in eV for each atom of the first-named dopant", "methods_and_checks": ["Single points, in VASP unless another code is named, on r²SCAN+rVV10 structures that the learned potential PET-MAD searched, at 0 K with static nuclei. One-shot HSE06 is HSE06's energy and levels on r²SCAN+rVV10's orbitals, without self-consistency. Each member is in the lowest form that was found to keep its phase and its dopants' depth, and their sites in those needn't be alike. r²SCAN+rVV10's segregation energies, against 4 estimated from annealed surfaces (Y in ZrO2 and Al2O3, Ca in MgO and Mg in Al2O3): 143% off on average (our mark is 50%), and 3 are too large in size; 4 of 4 have the right sign. This missed our marks. Their trends across dopants, and the solution energies, are unchecked. A search with twice the effort, from another seed, found a lower form, by over 0.05 eV a cell, in 3 of 35 of the dopants' depths that keep their phase. The largest gain was 1.05 eV a cell, or 70% of their mean solution energy."], "members": [{"member": "monoclinic (P2₁/c), (-111)", "r²SCAN+rVV10": -0.555, "r²SCAN": -0.424, "PBEsol": -0.392, "LDA": -0.507, "one-shot HSE06": -0.343}, {"member": "monoclinic (P2₁/c), (001)", "note": "Its record lists doubts.", "r²SCAN+rVV10": -0.498, "r²SCAN": -0.546, "PBEsol": -0.666, "LDA": -0.71, "one-shot HSE06": -0.735}, {"member": "polar orthorhombic (Pca2₁), (100)", "note": "Its record lists doubts. With the dopants in the middle, the bonds of a face's layer change by 0.40 Å, though the film passes our mark, so the values that count from it include that rearrangement.", "r²SCAN+rVV10": -0.536, "r²SCAN": -0.472, "PBEsol": -0.593, "LDA": -0.736, "one-shot HSE06": -0.554}, {"member": "tetragonal (P4₂/nmc), (101)", "note": "Its record lists doubts. With the dopants in the middle, the bonds of a face's layer change by 0.37 Å, though the film passes our mark, so the values that count from it include that rearrangement.", "r²SCAN+rVV10": -1.001, "r²SCAN": -0.985, "PBEsol": -0.952, "LDA": -1.013, "one-shot HSE06": -1.002}], "agreement": {"margin": 0.03, "all methods": {"on_each_member's_sign": {"agree": 4, "disagree": 0}, "on_each_pair's_order": {"agree": 3, "disagree": 2, "too_close_to_tell": 1}}, "r²SCAN against r²SCAN+rVV10": {"on_each_member's_sign": {"agree": 4, "disagree": 0}, "on_each_pair's_order": {"agree": 3, "disagree": 2, "too_close_to_tell": 1}, "mean_difference": 0.0407, "mean_absolute_difference_as_percent_of_the_mean_size": 10.0, "mean_absolute_difference_in_changes_between_members_as_percent_of_their_mean_size": 38.3}, "PBEsol against r²SCAN+rVV10": {"on_each_member's_sign": {"agree": 4, "disagree": 0}, "on_each_pair's_order": {"agree": 3, "disagree": 2, "too_close_to_tell": 1}, "mean_difference": -0.00325, "mean_absolute_difference_as_percent_of_the_mean_size": 16.9, "mean_absolute_difference_in_changes_between_members_as_percent_of_their_mean_size": 71.9}, "LDA against r²SCAN+rVV10": {"on_each_member's_sign": {"agree": 4, "disagree": 0}, "on_each_pair's_order": {"agree": 3, "disagree": 1, "too_close_to_tell": 2}, "mean_difference": -0.094, "mean_absolute_difference_as_percent_of_the_mean_size": 18.2, "mean_absolute_difference_in_changes_between_members_as_percent_of_their_mean_size": 63.4}, "one-shot HSE06 against r²SCAN+rVV10": {"on_each_member's_sign": {"agree": 4, "disagree": 0}, "on_each_pair's_order": {"agree": 3, "disagree": 2, "too_close_to_tell": 1}, "mean_difference": -0.011, "mean_absolute_difference_as_percent_of_the_mean_size": 18.1, "mean_absolute_difference_in_changes_between_members_as_percent_of_their_mean_size": 89.3}}}, {"quantity": "the segregation energy from the second to the top layer, in eV for each atom of the first-named dopant", "methods_and_checks": ["Single points, in VASP unless another code is named, on r²SCAN+rVV10 structures that the learned potential PET-MAD searched, at 0 K with static nuclei. One-shot HSE06 is HSE06's energy and levels on r²SCAN+rVV10's orbitals, without self-consistency. Each member is in the lowest form that was found to keep its phase and its dopants' depth, and their sites in those needn't be alike. r²SCAN+rVV10's segregation energies, against 4 estimated from annealed surfaces (Y in ZrO2 and Al2O3, Ca in MgO and Mg in Al2O3): 143% off on average (our mark is 50%), and 3 are too large in size; 4 of 4 have the right sign. This missed our marks. Their trends across dopants, and the solution energies, are unchecked. A search with twice the effort, from another seed, found a lower form, by over 0.05 eV a cell, in 3 of 35 of the dopants' depths that keep their phase. The largest gain was 1.05 eV a cell, or 70% of their mean solution energy."], "members": [{"member": "monoclinic (P2₁/c), (-111)", "r²SCAN+rVV10": -1.367, "r²SCAN": -1.358, "PBEsol": -1.344, "LDA": -1.421, "one-shot HSE06": -1.396}, {"member": "monoclinic (P2₁/c), (001)", "note": "Its record lists doubts.", "r²SCAN+rVV10": -1.278, "r²SCAN": -1.192, "PBEsol": -1.153, "LDA": -1.304, "one-shot HSE06": -1.105}, {"member": "polar orthorhombic (Pca2₁), (100)", "note": "Its record lists doubts. With the dopants in the middle, the bonds of a face's layer change by 0.40 Å, though the film passes our mark, so the values that count from it include that rearrangement.", "r²SCAN+rVV10": -1.14, "r²SCAN": -1.068, "PBEsol": -0.964, "LDA": -1.02, "one-shot HSE06": -0.952}, {"member": "tetragonal (P4₂/nmc), (101)", "note": "Its record lists doubts. With the dopants in the middle, the bonds of a face's layer change by 0.37 Å, though the film passes our mark, so the values that count from it include that rearrangement.", "r²SCAN+rVV10": -0.041, "r²SCAN": -0.009, "PBEsol": -0.013, "LDA": -0.044, "one-shot HSE06": -0.063}], "agreement": {"margin": 0.03, "all methods": {"on_each_member's_sign": {"agree": 3, "disagree": 0, "too_close_to_tell": 1}, "on_each_pair's_order": {"agree": 6, "disagree": 0}}, "r²SCAN against r²SCAN+rVV10": {"on_each_member's_sign": {"agree": 3, "disagree": 0, "too_close_to_tell": 1}, "on_each_pair's_order": {"agree": 6, "disagree": 0}, "mean_difference": 0.0497, "mean_absolute_difference_as_percent_of_the_mean_size": 5.2, "mean_absolute_difference_in_changes_between_members_as_percent_of_their_mean_size": 6.6}, "PBEsol against r²SCAN+rVV10": {"on_each_member's_sign": {"agree": 3, "disagree": 0, "too_close_to_tell": 1}, "on_each_pair's_order": {"agree": 6, "disagree": 0}, "mean_difference": 0.088, "mean_absolute_difference_as_percent_of_the_mean_size": 9.2, "mean_absolute_difference_in_changes_between_members_as_percent_of_their_mean_size": 13.5}, "LDA against r²SCAN+rVV10": {"on_each_member's_sign": {"agree": 4, "disagree": 0}, "on_each_pair's_order": {"agree": 6, "disagree": 0}, "mean_difference": 0.00925, "mean_absolute_difference_as_percent_of_the_mean_size": 5.3, "mean_absolute_difference_in_changes_between_members_as_percent_of_their_mean_size": 13.2}, "one-shot HSE06 against r²SCAN+rVV10": {"on_each_member's_sign": {"agree": 4, "disagree": 0}, "on_each_pair's_order": {"agree": 6, "disagree": 0}, "mean_difference": 0.0775, "mean_absolute_difference_as_percent_of_the_mean_size": 10.8, "mean_absolute_difference_in_changes_between_members_as_percent_of_their_mean_size": 20.6}}}, {"quantity": "the solution energy in the middle, against the dopants' and the host's own compounds, in eV for each atom of the first-named dopant", "methods_and_checks": ["Single points, in VASP unless another code is named, on r²SCAN+rVV10 structures that the learned potential PET-MAD searched, at 0 K with static nuclei. One-shot HSE06 is HSE06's energy and levels on r²SCAN+rVV10's orbitals, without self-consistency. Each member is in the lowest form that was found to keep its phase and its dopants' depth, and their sites in those needn't be alike. r²SCAN+rVV10's segregation energies, against 4 estimated from annealed surfaces (Y in ZrO2 and Al2O3, Ca in MgO and Mg in Al2O3): 143% off on average (our mark is 50%), and 3 are too large in size; 4 of 4 have the right sign. This missed our marks. Their trends across dopants, and the solution energies, are unchecked. A search with twice the effort, from another seed, found a lower form, by over 0.05 eV a cell, in 3 of 35 of the dopants' depths that keep their phase. The largest gain was 1.05 eV a cell, or 70% of their mean solution energy."], "members": [{"member": "monoclinic (P2₁/c), (-111)", "r²SCAN+rVV10": 2.278, "r²SCAN": 2.143, "PBEsol": 2.101, "LDA": 2.328, "one-shot HSE06": 2.048}, {"member": "monoclinic (P2₁/c), (001)", "note": "Its record lists doubts.", "r²SCAN+rVV10": 1.495, "r²SCAN": 1.51, "PBEsol": 1.487, "LDA": 1.558, "one-shot HSE06": 1.57}, {"member": "polar orthorhombic (Pca2₁), (001), with 2 × (OH⁻ added on the polarisation's positive face and H⁺ added on its negative one)", "note": "Its record lists doubts. With the dopants in the middle, the bonds of a face's layer change by 0.50 Å, though the film passes our mark, so the values that count from it include that rearrangement. Its top is the polarisation's negative face.", "r²SCAN+rVV10": 0.892, "r²SCAN": 0.725, "PBEsol": 0.712, "LDA": 0.954, "one-shot HSE06": 0.605}, {"member": "polar orthorhombic (Pca2₁), (100)", "note": "Its record lists doubts. With the dopants in the middle, the bonds of a face's layer change by 0.40 Å, though the film passes our mark, so the values that count from it include that rearrangement.", "r²SCAN+rVV10": 1.605, "r²SCAN": 1.502, "PBEsol": 1.409, "LDA": 1.493, "one-shot HSE06": 1.423}, {"member": "tetragonal (P4₂/nmc), (101)", "note": "Its record lists doubts. With the dopants in the middle, the bonds of a face's layer change by 0.37 Å, though the film passes our mark, so the values that count from it include that rearrangement.", "r²SCAN+rVV10": 1.503, "r²SCAN": 1.373, "PBEsol": 1.414, "LDA": 1.663, "one-shot HSE06": 1.291}], "agreement": {"margin": 0.03, "all methods": {"on_each_member's_sign": {"agree": 5, "disagree": 0}, "on_each_pair's_order": {"agree": 7, "disagree": 3}}, "r²SCAN against r²SCAN+rVV10": {"on_each_member's_sign": {"agree": 5, "disagree": 0}, "on_each_pair's_order": {"agree": 8, "disagree": 0, "too_close_to_tell": 2}, "mean_difference": -0.104, "mean_absolute_difference_as_percent_of_the_mean_size": 7.1, "mean_absolute_difference_in_changes_between_members_as_percent_of_their_mean_size": 13.7}, "PBEsol against r²SCAN+rVV10": {"on_each_member's_sign": {"agree": 5, "disagree": 0}, "on_each_pair's_order": {"agree": 7, "disagree": 1, "too_close_to_tell": 2}, "mean_difference": -0.13, "mean_absolute_difference_as_percent_of_the_mean_size": 8.4, "mean_absolute_difference_in_changes_between_members_as_percent_of_their_mean_size": 16.2}, "LDA against r²SCAN+rVV10": {"on_each_member's_sign": {"agree": 5, "disagree": 0}, "on_each_pair's_order": {"agree": 7, "disagree": 2, "too_close_to_tell": 1}, "mean_difference": 0.0446, "mean_absolute_difference_as_percent_of_the_mean_size": 5.8, "mean_absolute_difference_in_changes_between_members_as_percent_of_their_mean_size": 19.3}, "one-shot HSE06 against r²SCAN+rVV10": {"on_each_member's_sign": {"agree": 5, "disagree": 0}, "on_each_pair's_order": {"agree": 8, "disagree": 1, "too_close_to_tell": 1}, "mean_difference": -0.167, "mean_absolute_difference_as_percent_of_the_mean_size": 12.7, "mean_absolute_difference_in_changes_between_members_as_percent_of_their_mean_size": 26.8}}}, {"quantity": "the solution energy in the top layer, against the dopants' and the host's own compounds, in eV for each atom of the first-named dopant", "methods_and_checks": ["Single points, in VASP unless another code is named, on r²SCAN+rVV10 structures that the learned potential PET-MAD searched, at 0 K with static nuclei. One-shot HSE06 is HSE06's energy and levels on r²SCAN+rVV10's orbitals, without self-consistency. Each member is in the lowest form that was found to keep its phase and its dopants' depth, and their sites in those needn't be alike. r²SCAN+rVV10's segregation energies, against 4 estimated from annealed surfaces (Y in ZrO2 and Al2O3, Ca in MgO and Mg in Al2O3): 143% off on average (our mark is 50%), and 3 are too large in size; 4 of 4 have the right sign. This missed our marks. Their trends across dopants, and the solution energies, are unchecked. A search with twice the effort, from another seed, found a lower form, by over 0.05 eV a cell, in 3 of 35 of the dopants' depths that keep their phase. The largest gain was 1.05 eV a cell, or 70% of their mean solution energy."], "members": [{"member": "monoclinic (P2₁/c), (-111)", "r²SCAN+rVV10": 0.357, "r²SCAN": 0.361, "PBEsol": 0.365, "LDA": 0.399, "one-shot HSE06": 0.308}, {"member": "monoclinic (P2₁/c), (001)", "note": "Its record lists doubts.", "r²SCAN+rVV10": -0.281, "r²SCAN": -0.228, "PBEsol": -0.331, "LDA": -0.456, "one-shot HSE06": -0.27}, {"member": "polar orthorhombic (Pca2₁), (001), with 2 × (OH⁻ added on the polarisation's positive face and H⁺ added on its negative one)", "note": "Its record lists doubts. With the dopants in the middle, the bonds of a face's layer change by 0.50 Å, though the film passes our mark, so the values that count from it include that rearrangement. Its top is the polarisation's negative face.", "r²SCAN+rVV10": -0.134, "r²SCAN": -0.098, "PBEsol": -0.17, "LDA": -0.298, "one-shot HSE06": -0.181}, {"member": "polar orthorhombic (Pca2₁), (100)", "note": "Its record lists doubts. With the dopants in the middle, the bonds of a face's layer change by 0.40 Å, though the film passes our mark, so the values that count from it include that rearrangement.", "r²SCAN+rVV10": -0.071, "r²SCAN": -0.038, "PBEsol": -0.148, "LDA": -0.264, "one-shot HSE06": -0.083}, {"member": "tetragonal (P4₂/nmc), (101)", "note": "Its record lists doubts. With the dopants in the middle, the bonds of a face's layer change by 0.37 Å, though the film passes our mark, so the values that count from it include that rearrangement.", "r²SCAN+rVV10": 0.461, "r²SCAN": 0.379, "PBEsol": 0.449, "LDA": 0.606, "one-shot HSE06": 0.226}], "agreement": {"margin": 0.03, "all methods": {"on_each_member's_sign": {"agree": 5, "disagree": 0}, "on_each_pair's_order": {"agree": 8, "disagree": 1, "too_close_to_tell": 1}}, "r²SCAN against r²SCAN+rVV10": {"on_each_member's_sign": {"agree": 5, "disagree": 0}, "on_each_pair's_order": {"agree": 9, "disagree": 0, "too_close_to_tell": 1}, "mean_difference": 0.0088, "mean_absolute_difference_as_percent_of_the_mean_size": 16.0, "mean_absolute_difference_in_changes_between_members_as_percent_of_their_mean_size": 15.3}, "PBEsol against r²SCAN+rVV10": {"on_each_member's_sign": {"agree": 5, "disagree": 0}, "on_each_pair's_order": {"agree": 9, "disagree": 0, "too_close_to_tell": 1}, "mean_difference": -0.0334, "mean_absolute_difference_as_percent_of_the_mean_size": 14.0, "mean_absolute_difference_in_changes_between_members_as_percent_of_their_mean_size": 10.5}, "LDA against r²SCAN+rVV10": {"on_each_member's_sign": {"agree": 5, "disagree": 0}, "on_each_pair's_order": {"agree": 10, "disagree": 0}, "mean_difference": -0.069, "mean_absolute_difference_as_percent_of_the_mean_size": 55.1, "mean_absolute_difference_in_changes_between_members_as_percent_of_their_mean_size": 45.2}, "one-shot HSE06 against r²SCAN+rVV10": {"on_each_member's_sign": {"agree": 5, "disagree": 0}, "on_each_pair's_order": {"agree": 9, "disagree": 1}, "mean_difference": -0.0664, "mean_absolute_difference_as_percent_of_the_mean_size": 27.1, "mean_absolute_difference_in_changes_between_members_as_percent_of_their_mean_size": 26.8}}}, {"quantity": "the change in the top's vacuum level over the bottom's, with the dopants in the top layer, in eV", "methods_and_checks": [{"for": ["monoclinic (P2₁/c), (-111)", "monoclinic (P2₁/c), (001)", "polar orthorhombic (Pca2₁), (100)", "tetragonal (P4₂/nmc), (101)"], "about": "Single points, in VASP unless another code is named, on r²SCAN+rVV10 structures that the learned potential PET-MAD searched, at 0 K with static nuclei. One-shot HSE06 is HSE06's energy and levels on r²SCAN+rVV10's orbitals, without self-consistency. Each member is in the lowest form that was found to keep its phase and its dopants' depth, and their sites in those needn't be alike. It hasn't been checked against measurements. A search with twice the effort, from another seed, found a lower form, by over 0.05 eV a cell, in 3 of 35 of the dopants' depths that keep their phase. The largest gain was 1.05 eV a cell, or 70% of their mean solution energy. A doped film often has several nearly tied forms, and which is lowest can change the vacuum's step by 1 eV, or as much as its whole size."}, {"for": ["polar orthorhombic (Pca2₁), (001), with 2 × (OH⁻ added on the polarisation's positive face and H⁺ added on its negative one)"], "about": "Single points, in VASP unless another code is named, on r²SCAN+rVV10 structures that the learned potential PET-MAD searched, at 0 K with static nuclei. One-shot HSE06 is HSE06's energy and levels on r²SCAN+rVV10's orbitals, without self-consistency. Each member is in the lowest form that was found to keep its phase and its dopants' depth, and their sites in those needn't be alike. It hasn't been checked against measurements. A search with twice the effort, from another seed, found a lower form, by over 0.05 eV a cell, in 3 of 35 of the dopants' depths that keep their phase. The largest gain was 1.05 eV a cell, or 70% of their mean solution energy. With hydrogen on the faces, the levels depend on which of several nearly tied arrangements is lowest. In 33 of our first 94 watered films with several forms, those within 0.1 eV of each other differed by over 0.5 eV in the vacuum's step, and by up to 1.9 eV, or 30% of an ionisation energy. A doped film often has several nearly tied forms, and which is lowest can change the vacuum's step by 1 eV, or as much as its whole size."}], "members": [{"member": "monoclinic (P2₁/c), (-111)", "r²SCAN+rVV10": 0.11, "r²SCAN": 0.11, "PBEsol": 0.1, "LDA": 0.09}, {"member": "monoclinic (P2₁/c), (001)", "note": "Its record lists doubts. ", "r²SCAN+rVV10": -0.04, "r²SCAN": -0.04, "PBEsol": -0.06, "LDA": -0.04}, {"member": "polar orthorhombic (Pca2₁), (001), with 2 × (OH⁻ added on the polarisation's positive face and H⁺ added on its negative one)", "note": "Its record lists doubts. With the dopants in the middle, the bonds of a face's layer change by 0.50 Å, though the film passes our mark, so the values that count from it include that rearrangement. Its top is the polarisation's negative face.", "r²SCAN+rVV10": 0.89, "r²SCAN": 0.89, "PBEsol": 0.86, "LDA": 0.87}, {"member": "polar orthorhombic (Pca2₁), (100)", "note": "Its record lists doubts. With the dopants in the middle, the bonds of a face's layer change by 0.40 Å, though the film passes our mark, so the values that count from it include that rearrangement.", "r²SCAN+rVV10": 0.0, "r²SCAN": 0.0, "PBEsol": -0.01, "LDA": 0.0}, {"member": "tetragonal (P4₂/nmc), (101)", "note": "Its record lists doubts. With the dopants in the middle, the bonds of a face's layer change by 0.37 Å, though the film passes our mark, so the values that count from it include that rearrangement.", "r²SCAN+rVV10": -0.06, "r²SCAN": -0.06, "PBEsol": -0.07, "LDA": -0.08}], "agreement": {"margin": 0.05, "all methods": {"on_each_member's_sign": {"agree": 3, "disagree": 0, "too_close_to_tell": 2}, "on_each_pair's_order": {"agree": 8, "disagree": 0, "too_close_to_tell": 2}}, "r²SCAN against r²SCAN+rVV10": {"on_each_member's_sign": {"agree": 3, "disagree": 0, "too_close_to_tell": 2}, "on_each_pair's_order": {"agree": 8, "disagree": 0, "too_close_to_tell": 2}, "mean_difference": 0.0, "mean_absolute_difference_as_percent_of_the_mean_size": 0.0, "mean_absolute_difference_in_changes_between_members_as_percent_of_their_mean_size": 0.0}, "PBEsol against r²SCAN+rVV10": {"on_each_member's_sign": {"agree": 3, "disagree": 0, "too_close_to_tell": 2}, "on_each_pair's_order": {"agree": 8, "disagree": 0, "too_close_to_tell": 2}, "mean_difference": -0.016, "mean_absolute_difference_as_percent_of_the_mean_size": 7.3, "mean_absolute_difference_in_changes_between_members_as_percent_of_their_mean_size": 2.4}, "LDA against r²SCAN+rVV10": {"on_each_member's_sign": {"agree": 3, "disagree": 0, "too_close_to_tell": 2}, "on_each_pair's_order": {"agree": 8, "disagree": 0, "too_close_to_tell": 2}, "mean_difference": -0.012, "mean_absolute_difference_as_percent_of_the_mean_size": 5.5, "mean_absolute_difference_in_changes_between_members_as_percent_of_their_mean_size": 2.9}}}]}